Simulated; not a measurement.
{"formula": "VIr", "space_group": "Cmmm", "property": "core-level shift in X-ray photoemission", "of": {"line": "Ir 4f", "reference": "iridium, in space group 225"}, "method": {"name": "r²SCAN without spin–orbit coupling, with a core electron lifted to the Fermi level on one atom in a supercell of 32 atoms, and the valence electrons relaxed (ΔSCF). Our own script subtracts the reference crystal's result", "program": "VASP 6.6.1", "known_error": "Our only tests on magnets were ten lines of Fe, Co, Ni, NiO, Co₃Sn₂S₂, CuBi₂O₄ and VN (to which r²SCAN gives moments), of which divalent Cu's lay 1.5 eV below the measured one, and the others from 0.7 below to 0.4 above, while in ionic oxides without moments most lines were about 1 eV too high."}, "notes": ["A positive shift is a higher binding energy than the reference's. The initial-state part is from the level's depth in the ground state, and the screening part is positive where the hole is screened less well than in the reference. Satellites, vibrations and surfaces are left out.", "The level's depth is from the crystal's own cell, and the screening part from two runs of the supercell with the same settings, with the hole and without. There the hole's atom is a species of its own, and the others may have softer PAW files.", "The reference was calculated at its measured structure."], "caution": "The crystal's structure or ground state is in some doubt; see the notes after the results.", "structure": {"cell": {"a": 5.745, "b": 6.731, "c": 2.811}, "sites": [["V", "4g", 0.2034, 0, 0], ["Ir", "4j", 0, 0.2832, 0.5]], "relaxed_in": "r²SCAN", "starting_structure": "a measured one from the Crystallography Open Database"}, "values": {"binding_energy_from_the_fermi_level_eV": 60.55, "binding_energy_shift_eV": -0.25, "initial_state_part_eV": -0.48, "screening_part_eV": 0.22, "counted_from": "the Fermi level", "reference_counted_from": "the Fermi level"}, "ground_state": {"method": "r²SCAN", "program": "our DFT code", "energy_above_hull_meV_per_atom": 0, "magnetic_order": "antiferromagnetic", "kind_of_order_is_decided_in_this_method": false}, "notes_on_the_results": {"notes": ["The spins were started in the crystal's antiferromagnetic order. The reference, iridium, is calculated with no moments allowed, so any shift includes what the moments themselves do.", "The remaining notes are on the crystal's structure and ground state.", "The magnetic order is undecided, since the lowest states are too close to rank with confidence. DFT often gives a metal weak moments that the real one lacks, so this one's may not be real."]}, "run_times": {"this_property": ["VASP, r²SCAN ground state with its core levels, 2 runs: 13 s (1 atom, 24×24×24 k-mesh) and 7.0 min (4 atoms, 4,056 k-points, spin-polarised) on 16 vCPUs (AMD EPYC).", "VASP, r²SCAN ΔSCF core-level binding energy from a ground state and a core-hole run, 2 runs (4×4×4 k-mesh): 4.0 min (27 atoms) and 23 min (32 atoms, spin-polarised) on 16 vCPUs.", "Together these used 9.2 vCPU-hours.", "Its runs, timed or not, include those on its reference."]}}